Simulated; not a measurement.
{"property": "hyperfine couplings of a paramagnetic defect, as ESR and ENDOR would see them", "host": "4H-SiC", "formula": "SiC", "defect": "Mn on a site of Si", "symbol": "Mn_Si", "charge": 1, "spin_S": "1", "lies_on": "the hexagonal site of Si", "method": "Every coupling is calculated by DFT, and not measured, in the plane-wave PAW program VASP 6.6.1 (a patched build), with the tensors as in Szász, Hornos, Marsman and Gali (Phys. Rev. B 88, 075202). Each is under its method's name: the screened hybrid HSE06; DD-PBE0, an unscreened hybrid with a share of 1/ε∞ = 0.151 of exact exchange (with ε∞ from r²SCAN in our DFT code); the meta-GGA r²SCAN; or the GGA PBEsol. With less exact exchange a trapped carrier tends to spread further. The cell has 160 sites, on r²SCAN's lattice from our DFT code, with the Γ point alone, a cutoff of 400 eV and the PAW files C, Mn_pv and Si_GW. The starting structure and the spin came from an earlier search over sites, shapes and spins, in r²SCAN and HSE06 in our DFT code. HSE06 relaxed it at that spin, aiming at forces under 0.05 eV/Å. Each method was then made self-consistent at that one structure and spin, from HSE06's orbitals. To show the one k-point's error, which is probably smaller in the hybrids, PBEsol was also run on a 2×2×2 Monkhorst–Pack mesh. The contact term includes VASP's perturbative term for the core's polarisation at C and Mn, which VASP finds with a GGA's potential in every method. It leaves out the frozen core's polarisation at Si. No zero-field splitting is given, since this method can't give one for spins on heavier atoms or on separate anions. The calculation is scalar-relativistic, with no spin–orbit coupling, and so has no g shift and no orbital term. It has no vibrations either. Nuclear spins, moments and abundances are from EasySpin's table, after Stone (IAEA INDC(NDS)-0658 and 0650).", "lab_check": "For transition-metal guests' own nuclei, the method missed its check against 28 measured couplings: HSE06's median error in a coupling's size was 39%, with 8 within 30%. DD-PBE0's was 39%, r²SCAN's 51% and PBEsol's 48%. Even the 16 d³ and d⁵ ions of V to Fe, which have little orbital moment, were all too small in size in HSE06, by 30 to 57%. The 5 d⁷ and d⁸ ions of Co, Ni and Cu, whose orbital term is left out, were all too large, by 15 to 216%. For nuclei other than transition-metal guests' own, the method passed its check against 73 measured couplings of 45 centres: HSE06's median error in a coupling's size was 7%, with 65 within 30%. DD-PBE0's was 7%, r²SCAN's 10% and PBEsol's 19%. HSE06's median error in 16 measured quadrupole couplings' sizes was 8%, and 58 of 71 centres had the point group of their source's model. Signs weren't checked, and many of the measured values were read from abstracts or from others' tables. Another 8 measured centres have no finished calculation.", "known_error": "In tests in HSE06 on a few centres, the largest coupling of the atom with the most spin changed by up to 7% in a cell twice as large (5 centres, in SiC, AlN, Si₃N₄ and HfO₂), by up to 3% with a higher cutoff and finer grids (9 centres), and by under 1% when relaxed further (10). In the first two of those tests, weaker couplings changed by up to 11% and 6%. All of those were at the Γ point. For five more centres in smaller cells of InGaZnO₄, In₂O₃ and ZnO, three of them at a mean-value point, the higher cutoff and finer grids changed none by over 4%. In narrower gaps the spin reaches further, and the errors are larger: for Se⁺ in Si, in PBEsol, 512 sites on a mesh changed the nearest Si's coupling by about 20%, and a weaker one by over a factor of two. Each PAW file was tested on a few small radicals or free ions, against all-electron X2C in PySCF in the same functional, with the coupling's operator by our own code. Each isotope below has VASP's error in a for the worst test with s-like spin, and for the worst with pure p or d spin, whose a comes from polarisation alone, where there was such a test. Those errors are percentages of the all-electron HSE06 value, and a positive one lies on the side away from zero. With p or d spin, much of r²SCAN's and PBEsol's difference from HSE06 in a is this error in the core's treatment, so b and the atoms' spins compare the functionals more fairly. The field gradients weren't tested in that way. Quadrupole couplings of B, Zn, Ga, Ge and In may be somewhat off. Searching 47 defects again, with three times the random moves, found a state that was over 0.1 eV lower at 5 of their 154 stable charges (3%), all in oxides.", "definitions": "Couplings are for H = S·A·I, with the state's whole spin S, and include the sign of the isotope's magnetic moment. The isotropic part a is the contact term. The axial part b is half of the dipolar principal value of largest size, so an axial tensor has a + 2b along its axis and a − b across it. At g = 2, 28.0 MHz splits a line by 1 mT. Vzz is the electric field gradient's principal value of largest size, and η is |Vxx − Vyy|/|Vzz|. In the methods other than HSE06, b and Vzz are from the principal values whose axes lie nearest to HSE06's. An atom's spin is the net spin, in electrons, of all the space that is nearer to it than to any other atom, so a vacancy's is shared among its neighbours. The parts by angular momentum are those within its PAW sphere, which misses much of a diffuse orbital and can take in some of a neighbour's. Places are in Å from the defect's middle. They and the axes are in the Cartesian frame of the primitive cell below. A small v is a vacancy.", "notes": ["In HSE06 the opposed spins add to -0.81, with up to -0.18 on one atom. If that is a further unpaired electron, and not just polarisation, one determinant isn't a pure spin state, and these couplings lack the projection on to one, which can change them by a third or more.", "Spin lies in the d shell of Mn. Except in high-spin d⁵ and octahedral d³, the missing orbital term can change its couplings by up to a factor of three, or even their sign."], "structure_in_HSE06": {"in_words": "One Mn lies on a 4-fold site of Si, with 4 C at 1.91 to 1.92 Å.", "atoms_as_element_x_y_z_spin": ["Mn 0.00 0.00 0.00 2.76", "C -0.01 1.80 -0.63 -0.18", "C 1.56 -0.91 -0.63 -0.18", "C -1.57 -0.91 -0.63 -0.18", "C 0.00 0.00 1.92 -0.16"]}, "spin_on_all_atoms_by_element": {"HSE06": {"C": -0.86, "Mn": 2.76, "Si": 0.11}, "DD-PBE0": {"C": -0.56, "Mn": 2.44, "Si": 0.12}, "r²SCAN": {"C": -0.47, "Mn": 2.33, "Si": 0.14}, "PBEsol": {"C": -0.2, "Mn": 2.04, "Si": 0.16}, "PBEsol on the mesh": {"C": -0.18, "Mn": 2.03, "Si": 0.15}}, "isotopes": {"⁵⁵Mn": {"I": "5/2", "γ/2π_MHz/T": 10.529, "Q_barn": 0.33, "natural_abundance_percent": 100.0, "tests_on_radicals": {"with pure d spin": {"all_electron_a_in_HSE06_MHz": -291, "VASP's_error_percent": {"HSE06": -9, "r²SCAN": 13, "PBEsol": 0}}}}, "¹³C": {"I": "1/2", "γ/2π_MHz/T": 10.708, "natural_abundance_percent": 1.07, "tests_on_radicals": {"with s-like spin": {"all_electron_a_in_HSE06_MHz": 288, "VASP's_error_percent": {"HSE06": 1, "r²SCAN": 9, "PBEsol": 5}}, "with pure p spin": {"all_electron_a_in_HSE06_MHz": 83.2, "VASP's_error_percent": {"HSE06": 5, "r²SCAN": 40, "PBEsol": 19}}, "VASP's_error_in_b_in_HSE06_percent": 3}}, "²⁹Si": {"I": "1/2", "γ/2π_MHz/T": -8.465, "natural_abundance_percent": 4.6832, "tests_on_radicals": {"with s-like spin": {"all_electron_a_in_HSE06_MHz": -416, "VASP's_error_percent": {"HSE06": 1, "r²SCAN": -5, "PBEsol": 2}}, "with pure p spin": {"all_electron_a_in_HSE06_MHz": -145, "VASP's_error_percent": {"HSE06": 3, "r²SCAN": -15, "PBEsol": 8}}, "VASP's_error_in_b_in_HSE06_percent": -1}}}, "about_the_shells": "No symmetry was imposed on the runs. The approximate point group has those of the crystal's operations that keep the nearby atoms within 0.07 Å (0.2 Å in a flexible network, if its bonds match), and the main spins and their couplings within 15%, in HSE06 or on a mesh if one was run. Spins and tensors are averaged over it, since the supercell and its k-point often have less symmetry than the defect. Where they split like nuclei by more than that, the group found is too low. A shell is the nuclei of one element that lie about as far from the defect's middle and whose principal values match within about 5% of the largest, by symmetry or by chance. Its values are their mean, and its place, neighbours and axis are those of one of them. Only the defect's own atoms, those with the most spin and the most strongly coupled are given, and none that lies nearly as close to the defect's image in the next cell. The values are for one frozen structure, whose spin can be gathered on fewer atoms than ESR finds. A real centre that hops or tunnels between like distortions shows their average, and one on another of the host's sites may differ.", "approximate_point_group": "C3v", "shells": [{"nucleus": "⁵⁵Mn", "count": 1, "role": "the defect's own and the one with the most spin in HSE06", "place_Å": "0.00 0.00 0.00", "neighbours": "4 C at 1.91 to 1.92 Å", "spin_on_each_atom": {"HSE06": 2.759, "DD-PBE0": 2.436, "r²SCAN": 2.329, "PBEsol": 2.035, "PBEsol on the mesh": 2.026}, "spin_in_its_sphere_in_HSE06": {"s": 0.023, "p": -0.04, "d": 2.71}, "isotropic_a_MHz": {"HSE06": -66.7, "DD-PBE0": -70.5, "r²SCAN": -26.6, "PBEsol": -75.7, "PBEsol on the mesh": -75.2}, "core's_part_of_a_in_HSE06_MHz": -345, "axial_b_MHz": {"HSE06": 0.71, "DD-PBE0": 1.06, "r²SCAN": 1.07, "PBEsol": 1.47, "PBEsol on the mesh": 1.02}, "principal_values_in_HSE06_MHz": [-67.4, -67.4, -65.3], "axis_of_b_in_HSE06": "0.00 0.00 1.00", "quadrupole_coupling_eQVzz/h_MHz": {"PBEsol": 1.84, "PBEsol on the mesh": 0.97}, "η_in_HSE06": 0.0}, {"nucleus": "¹³C", "count": 4, "place_Å": "0.00 0.00 1.92", "from_the_nearest_atom_with_the_most_spin_Å": 1.92, "neighbours": "3 Si at 1.90 Å and 1 Mn at 1.92 Å", "spin_on_each_atom": {"HSE06": -0.172, "DD-PBE0": -0.108, "r²SCAN": -0.088, "PBEsol": -0.037, "PBEsol on the mesh": -0.037}, "spin_in_its_sphere_in_HSE06": {"s": -0.012, "p": -0.111}, "isotropic_a_MHz": {"HSE06": -29.3, "DD-PBE0": -21.3, "r²SCAN": -19.8, "PBEsol": -13.6, "PBEsol on the mesh": -13.8}, "core's_part_of_a_in_HSE06_MHz": 10.9, "axial_b_MHz": {"HSE06": -5.97, "DD-PBE0": -3.77, "r²SCAN": -3.14, "PBEsol": -1.64, "PBEsol on the mesh": -1.74}, "principal_values_in_HSE06_MHz": [-41.3, -23.5, -23.2], "axis_of_b_in_HSE06": "0.00 0.00 1.00"}, {"nucleus": "²⁹Si", "count": 9, "place_Å": "-3.10 0.01 0.02", "from_the_nearest_atom_with_the_most_spin_Å": 3.1, "neighbours": "4 C at 1.88 to 1.90 Å", "spin_on_each_atom": {"HSE06": 0.009, "DD-PBE0": 0.01, "r²SCAN": 0.011, "PBEsol": 0.012, "PBEsol on the mesh": 0.012}, "spin_in_its_sphere_in_HSE06": {"s": 0.003, "p": 0.006, "d": -0.002}, "isotropic_a_MHz": {"HSE06": -14.5, "DD-PBE0": -13.1, "r²SCAN": -14.0, "PBEsol": -12.5, "PBEsol on the mesh": -11.9}, "axial_b_MHz": {"HSE06": -1.1, "DD-PBE0": -1.18, "r²SCAN": -1.22, "PBEsol": -1.35, "PBEsol on the mesh": -1.38}, "principal_values_in_HSE06_MHz": [-16.7, -13.7, -13.2], "axis_of_b_in_HSE06": "0.93 -0.27 -0.24"}, {"nucleus": "²⁹Si", "count": 3, "place_Å": "-1.57 -0.91 2.53", "from_the_nearest_atom_with_the_most_spin_Å": 3.11, "neighbours": "4 C at 1.87 to 1.90 Å", "spin_on_each_atom": {"HSE06": 0.007, "DD-PBE0": 0.009, "r²SCAN": 0.01, "PBEsol": 0.011, "PBEsol on the mesh": 0.011}, "spin_in_its_sphere_in_HSE06": {"s": 0.002, "p": 0.006, "d": -0.002}, "isotropic_a_MHz": {"HSE06": -10.6, "DD-PBE0": -8.68, "r²SCAN": -9.1, "PBEsol": -6.54, "PBEsol on the mesh": -6.85}, "axial_b_MHz": {"HSE06": -1.01, "DD-PBE0": -1.07, "r²SCAN": -1.09, "PBEsol": -1.22, "PBEsol on the mesh": -1.18}, "principal_values_in_HSE06_MHz": [-12.6, -9.82, -9.39], "axis_of_b_in_HSE06": "0.69 0.40 -0.60"}, {"nucleus": "¹³C", "count": 6, "place_Å": "-4.62 -0.89 -0.62", "from_the_nearest_atom_with_the_most_spin_Å": 4.74, "neighbours": "4 Si at 1.88 to 1.89 Å", "spin_on_each_atom": {"HSE06": -0.015, "DD-PBE0": -0.011, "r²SCAN": -0.01, "PBEsol": -0.006, "PBEsol on the mesh": -0.004}, "spin_in_its_sphere_in_HSE06": {"p": -0.009}, "isotropic_a_MHz": {"HSE06": -0.54, "DD-PBE0": -0.05, "r²SCAN": -0.38, "PBEsol": 0.47, "PBEsol on the mesh": 0.14}, "core's_part_of_a_in_HSE06_MHz": 1.02, "axial_b_MHz": {"HSE06": -0.64, "DD-PBE0": -0.41, "r²SCAN": -0.37, "PBEsol": -0.16, "PBEsol on the mesh": -0.12}, "principal_values_in_HSE06_MHz": [-1.81, 0.14, 0.05], "axis_of_b_in_HSE06": "0.97 0.22 0.13"}, {"nucleus": "¹³C", "count": 3, "place_Å": "0.00 -1.78 -3.14", "from_the_nearest_atom_with_the_most_spin_Å": 3.61, "neighbours": "4 Si at 1.87 to 1.90 Å", "spin_on_each_atom": {"HSE06": 0.0, "DD-PBE0": 0.0, "r²SCAN": 0.0, "PBEsol": 0.001, "PBEsol on the mesh": 0.001}, "isotropic_a_MHz": {"HSE06": 0.62, "DD-PBE0": 0.63, "r²SCAN": 0.58, "PBEsol": 0.78, "PBEsol on the mesh": 0.74}, "core's_part_of_a_in_HSE06_MHz": 0.05, "axial_b_MHz": {"HSE06": 0.56, "DD-PBE0": 0.53, "r²SCAN": 0.51, "PBEsol": 0.5, "PBEsol on the mesh": 0.5}, "principal_values_in_HSE06_MHz": [1.75, 0.13, -0.02], "axis_of_b_in_HSE06": "0.00 0.52 0.85"}, {"nucleus": "¹³C", "count": 3, "place_Å": "0.00 -3.57 -0.62", "from_the_nearest_atom_with_the_most_spin_Å": 3.62, "neighbours": "4 Si at 1.88 to 1.89 Å", "spin_on_each_atom": {"HSE06": -0.001, "DD-PBE0": 0.0, "r²SCAN": 0.0, "PBEsol": 0.001, "PBEsol on the mesh": 0.001}, "spin_in_its_sphere_in_HSE06": {"p": -0.001}, "isotropic_a_MHz": {"HSE06": 0.51, "DD-PBE0": 0.46, "r²SCAN": 0.35, "PBEsol": 0.45, "PBEsol on the mesh": 0.6}, "core's_part_of_a_in_HSE06_MHz": 0.09, "axial_b_MHz": {"HSE06": 0.6, "DD-PBE0": 0.56, "r²SCAN": 0.55, "PBEsol": 0.56, "PBEsol on the mesh": 0.54}, "principal_values_in_HSE06_MHz": [1.71, -0.26, 0.08], "axis_of_b_in_HSE06": "0.00 0.98 0.22"}, {"nucleus": "¹³C", "count": 3, "place_Å": "3.07 -1.78 -3.13", "from_the_nearest_atom_with_the_most_spin_Å": 4.73, "neighbours": "4 Si at 1.88 to 1.90 Å", "spin_on_each_atom": {"HSE06": -0.011, "DD-PBE0": -0.007, "r²SCAN": -0.006, "PBEsol": -0.003, "PBEsol on the mesh": -0.003}, "spin_in_its_sphere_in_HSE06": {"p": -0.007}, "isotropic_a_MHz": {"HSE06": -0.77, "DD-PBE0": -0.18, "r²SCAN": -0.22, "PBEsol": 0.52, "PBEsol on the mesh": 0.54}, "core's_part_of_a_in_HSE06_MHz": 0.7, "axial_b_MHz": {"HSE06": -0.4, "DD-PBE0": -0.22, "r²SCAN": -0.18, "PBEsol": -0.1, "PBEsol on the mesh": -0.1}, "principal_values_in_HSE06_MHz": [-1.56, -0.39, -0.35], "axis_of_b_in_HSE06": "0.74 -0.43 -0.52"}], "agreement_between_methods": {"about": "Each is against HSE06. The overlap is 1 − Σ|s − s′|/Σ(|s| + |s′|) over all atoms, and is 1 where their spins are the same. The counts and the mean are over the shells above that have a principal value of 5 MHz or more in HSE06, and the mean is of the changes' sizes, in the principal value whose axis lies nearest to that of HSE06's largest.", "DD-PBE0": {"overlap_of_the_atoms'_spins": 0.91, "shells_with_the_same_sign_of_a": "4 of 4", "same_strongest_shell": true, "mean_change_in_the_largest_principal_value_percent": 15}, "r²SCAN": {"overlap_of_the_atoms'_spins": 0.87, "shells_with_the_same_sign_of_a": "4 of 4", "same_strongest_shell": true, "mean_change_in_the_largest_principal_value_percent": 27}, "PBEsol": {"overlap_of_the_atoms'_spins": 0.77, "shells_with_the_same_sign_of_a": "4 of 4", "same_strongest_shell": true, "mean_change_in_the_largest_principal_value_percent": 28}}, "host_crystal": {"space_group": "P6_3mc", "primitive_cell_Å": ["3.0779 0.0000 0.0000", "-1.5390 2.6655 0.0000", "0.0000 0.0000 10.0772"], "supercell_matrix": [[0, 4, 0], [2, -1, -1], [-5, -2, 0]], "nearest_image_Å": 12.3}, "run_times": ["a rough start in PBEsol or PBEsol+U, an HSE06 relaxation, and the couplings in HSE06 and then in the three other methods, and in PBEsol on a mesh, in VASP (160 atoms): 5,992 s on 16 vCPUs (AMD EPYC)."]}